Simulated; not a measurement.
{"material": "amorphous Hf₀.₈Ti₀.₂O₂ on GaN", "family": "amorphous insulators on GaN and silicon carbide", "design": {"channel": "GaN", "host": "Hf", "guest": "Ti", "share": 0.2, "nitrogen": 0}, "what": "one periodic stack of amorphous Hf₀.₈Ti₀.₂O₂ and GaN(0001), with two interfaces", "formula": "Ga120Hf28Ti7H18N120O79", "method": "Quenched from the melt with the learned potential PET-MAD, and partly relaxed in r²SCAN with the channel's inner planes held. The barriers use this stack's line-up, HSE06 edges for the channel, and dielectric-dependent PBE0 edges for the vibrating glass. The channel is two mirrored halves, whose backs are capped with hydrogen and face each other across a gap.", "check_against_measurements": {"summary": "Barriers for holes were compared with 18 photoemission values from three groups, mostly of simple oxides on GaN. A change of insulator within one group's values was 0.63 eV off, against 1.03 eV for predicting no change, but among the metal oxides alone it was hardly better than predicting no change. Barriers for electrons failed the same check (1.6 eV off, no better than no change), and oxynitrides, the interface's own dipole and the other properties are unchecked.", "properties": {"barrier for holes": {"bar": "missed, with an error in a change of 0.63 eV, where 0.5 was allowed and predicting no change gives 1.03", "least_change_taken_as_resolved": "0.65 eV"}}, "failed": {"barrier for electrons": "an error in a change of 1.63 eV, against a bar of 0.50 and 1.60 for predicting no change"}}, "known_limit": "Against 12 measured cases on GaN and SiC, ten of this method's conduction edges were within about 0.8 eV, as often high as low. MgO's was about 3 eV too low, and that of an oxide of Al and Ti 1.5 eV too high. So a change in the barrier for electrons between insulators was no better than predicting none.", "caveats": ["By our own rule, a cell is partly crystallised if its cations' strongest Bragg peak is over half a perfect crystal's. Glassy ones have 0.15 to 0.4 of it, and some lie between.", "The hybrid's gaps of these glasses can miss those of real films by about 2 eV either way. Silica's is 9.9 eV against a measured 8.9 (Afanas'ev and Stesmans, 2000), and MgO's barriers on GaN are 2.3 eV for holes and 0.1 for electrons, against a measured 1.2 and 2.8 (Supardan and colleagues, 2019)."], "against_photoemission": "This very pair wasn't compared. In the check's HfO₂ on GaN, the barrier for holes is 0.31 eV above the median of 2 series of measurements (whose values span 1.3 eV). This design may miss by another amount.", "quench_ps": 13.8, "partly_crystallised": false, "strongest_bragg_peak_of_the_cations": 0.373, "barriers_ev": {"electrons": 1.66, "holes": 0.779}, "r2scan_gap_at_one_k_point_ev": 2.381, "largest_force_left_ev_angstrom": 0.058, "structure_from_learned_potential": {"lattice_angstrom": [[9.567, 5.524, 0.0], [-9.567, 5.524, 0.0], [0.0, 0.0, 44.501]], "sites_fractional": [["Ga", 0.9987, 0.4937, 0.6287], ["Ga", 0.1606, 0.8259, 0.6332], ["Ga", 0.0016, 0.9977, 0.6312], ["Ga", 0.1638, 0.3284, 0.6273], ["Ga", 0.3283, 0.665, 0.6291], ["Ga", 0.3323, 0.1606, 0.6273], ["Ga", 0.5054, 0.4925, 0.6293], ["Ga", 0.6553, 0.8199, 0.6326], ["Ga", 0.4976, 0.9889, 0.6308], ["Ga", 0.6642, 0.3237, 0.6297], ["Ga", 0.8353, 0.6721, 0.6328], ["Ga", 0.8322, 0.1617, 0.6286], ["N", 0.1607, 0.6624, 0.6149], ["N", 0.3305, 0.9901, 0.6174], ["N", 0.1656, 0.1621, 0.6145], ["N", 0.3362, 0.4977, 0.6175], ["N", 0.4986, 0.8264, 0.6151], ["N", 0.5001, 0.3256, 0.6142], ["N", 0.6677, 0.664, 0.6161], ["N", 0.8277, 0.9894, 0.6184], ["N", 0.6635, 0.1575, 0.6152], ["N", 0.8303, 0.499, 0.6186], ["N", 0.9996, 0.8316, 0.6163], ["N", 0.9967, 0.3277, 0.614], ["Ga", 0.1659, 0.6671, 0.5718], ["Ga", 0.3328, 0.9974, 0.5727], ["Ga", 0.1661, 0.1654, 0.5713], ["Ga", 0.3344, 0.5004, 0.5724], ["Ga", 0.5006, 0.8329, 0.5719], ["Ga", 0.5003, 0.3327, 0.5712], ["Ga", 0.6677, 0.6674, 0.5724], ["Ga", 0.8323, 0.9976, 0.5731], ["Ga", 0.6659, 0.1653, 0.5718], ["Ga", 0.8328, 0.5008, 0.573], ["Ga", 0.0003, 0.8331, 0.5727], ["Ga", 0.9993, 0.3328, 0.5709], ["N", 0.0, 0.5, 0.5577], ["N", 0.1667, 0.8333, 0.5577], ["N", 0.0, 0.0, 0.5577], ["N", 0.1667, 0.3333, 0.5577], ["N", 0.3333, 0.6667, 0.5577], ["N", 0.3333, 0.1667, 0.5577], ["N", 0.5, 0.5, 0.5577], ["N", 0.6667, 0.8333, 0.5577], ["N", 0.5, 0.0, 0.5577], ["N", 0.6667, 0.3333, 0.5577], ["N", 0.8333, 0.6667, 0.5577], ["N", 0.8333, 0.1667, 0.5577], ["Ga", 0.0, 0.5, 0.5138], ["Ga", 0.1667, 0.8333, 0.5138], ["Ga", 0.0, 0.0, 0.5138], ["Ga", 0.1667, 0.3333, 0.5138], ["Ga", 0.3333, 0.6667, 0.5138], ["Ga", 0.3333, 0.1667, 0.5138], ["Ga", 0.5, 0.5, 0.5138], ["Ga", 0.6667, 0.8333, 0.5138], ["Ga", 0.5, 0.0, 0.5138], ["Ga", 0.6667, 0.3333, 0.5138], ["Ga", 0.8333, 0.6667, 0.5138], ["Ga", 0.8333, 0.1667, 0.5138], ["N", 0.1667, 0.6667, 0.4994], ["N", 0.3333, 1.0, 0.4994], ["N", 0.1667, 0.1667, 0.4994], ["N", 0.3333, 0.5, 0.4994], ["N", 0.5, 0.8333, 0.4994], ["N", 0.5, 0.3333, 0.4994], ["N", 0.6667, 0.6667, 0.4994], ["N", 0.8333, 1.0, 0.4994], ["N", 0.6667, 0.1667, 0.4994], ["N", 0.8333, 0.5, 0.4994], ["N", 0.0, 0.8333, 0.4994], ["N", 1.0, 0.3333, 0.4994], ["Ga", 0.1667, 0.6667, 0.4554], ["Ga", 0.3333, 1.0, 0.4554], ["Ga", 0.1667, 0.1667, 0.4554], ["Ga", 0.3333, 0.5, 0.4554], ["Ga", 0.5, 0.8333, 0.4554], ["Ga", 0.5, 0.3333, 0.4554], ["Ga", 0.6667, 0.6667, 0.4554], ["Ga", 0.8333, 1.0, 0.4554], ["Ga", 0.6667, 0.1667, 0.4554], ["Ga", 0.8333, 0.5, 0.4554], ["Ga", 0.0, 0.8333, 0.4554], ["Ga", 1.0, 0.3333, 0.4554], ["N", 0.0, 0.5, 0.441], ["N", 0.1667, 0.8333, 0.441], ["N", 0.0, 0.0, 0.441], ["N", 0.1667, 0.3333, 0.441], ["N", 0.3333, 0.6667, 0.441], ["N", 0.3333, 0.1667, 0.441], ["N", 0.5, 0.5, 0.441], ["N", 0.6667, 0.8333, 0.441], ["N", 0.5, 0.0, 0.441], ["N", 0.6667, 0.3333, 0.441], ["N", 0.8333, 0.6667, 0.441], ["N", 0.8333, 0.1667, 0.441], ["Ga", 0.0, 0.5, 0.397], ["Ga", 0.1667, 0.8333, 0.397], ["Ga", 0.0, 0.0, 0.397], ["Ga", 0.1667, 0.3333, 0.397], ["Ga", 0.3333, 0.6667, 0.397], ["Ga", 0.3333, 0.1667, 0.397], ["Ga", 0.5, 0.5, 0.397], ["Ga", 0.6667, 0.8333, 0.397], ["Ga", 0.5, 0.0, 0.397], ["Ga", 0.6667, 0.3333, 0.397], ["Ga", 0.8333, 0.6667, 0.397], ["Ga", 0.8333, 0.1667, 0.397], ["N", 0.1667, 0.6667, 0.3827], ["N", 0.3333, 1.0, 0.3827], ["N", 0.1667, 0.1667, 0.3827], ["N", 0.3333, 0.5, 0.3827], ["N", 0.5, 0.8333, 0.3827], ["N", 0.5, 0.3333, 0.3827], ["N", 0.6667, 0.6667, 0.3827], ["N", 0.8333, 1.0, 0.3827], ["N", 0.6667, 0.1667, 0.3827], ["N", 0.8333, 0.5, 0.3827], ["N", 0.0, 0.8333, 0.3827], ["N", 1.0, 0.3333, 0.3827], ["H", 0.3333, 1.0, 0.3597], ["H", 0.1667, 0.1667, 0.3597], ["H", 0.3333, 0.5, 0.3597], ["H", 0.5, 0.8333, 0.3597], ["H", 0.6667, 0.6667, 0.3597], ["H", 0.6667, 0.1667, 0.3597], ["H", 0.8333, 0.5, 0.3597], ["H", 0.0, 0.8333, 0.3597], ["H", 1.0, 0.3333, 0.3597], ["Ga", 0.9933, 0.4967, 0.9979], ["Ga", 0.1633, 0.836, 0.001], ["Ga", 0.9967, 0.9941, 0.997], ["Ga", 0.162, 0.3351, 0.9999], ["Ga", 0.3317, 0.6719, 0.9988], ["Ga", 0.3313, 0.1701, 0.0004], ["Ga", 0.4973, 0.5025, 0.9988], ["Ga", 0.6667, 0.8341, 0.0069], ["Ga", 0.4988, 0.007, 0.0002], ["Ga", 0.6641, 0.3335, 0.0033], ["Ga", 0.8367, 0.6663, 0.0004], ["Ga", 0.8305, 0.168, 0.0011], ["N", 0.1622, 0.6653, 0.013], ["N", 0.3309, 0.0027, 0.0151], ["N", 0.1607, 0.166, 0.0126], ["N", 0.3297, 0.5035, 0.0138], ["N", 0.4995, 0.8373, 0.0137], ["N", 0.4973, 0.338, 0.0151], ["N", 0.6678, 0.6669, 0.0139], ["N", 0.8342, 0.0006, 0.0142], ["N", 0.6643, 0.166, 0.0157], ["N", 0.8319, 0.4993, 0.0154], ["N", 0.9978, 0.8331, 0.0156], ["N", 0.998, 0.3348, 0.0148], ["Ga", 0.1652, 0.6657, 0.0575], ["Ga", 0.3328, 0.0004, 0.0586], ["Ga", 0.1655, 0.1664, 0.0575], ["Ga", 0.3327, 0.5004, 0.0578], ["Ga", 0.4982, 0.8337, 0.0589], ["Ga", 0.4992, 0.3339, 0.0586], ["Ga", 0.667, 0.6647, 0.0588], ["Ga", 0.8358, 0.0018, 0.0587], ["Ga", 0.6665, 0.1664, 0.059], ["Ga", 0.8343, 0.5002, 0.0587], ["Ga", 1.0, 0.8337, 0.0586], ["Ga", 0.0004, 0.3346, 0.0583], ["N", 0.0, 0.5, 0.0727], ["N", 0.1667, 0.8333, 0.0727], ["N", 0.0, 0.0, 0.0727], ["N", 0.1667, 0.3333, 0.0727], ["N", 0.3333, 0.6667, 0.0727], ["N", 0.3333, 0.1667, 0.0727], ["N", 0.5, 0.5, 0.0727], ["N", 0.6667, 0.8333, 0.0727], ["N", 0.5, 0.0, 0.0727], ["N", 0.6667, 0.3333, 0.0727], ["N", 0.8333, 0.6667, 0.0727], ["N", 0.8333, 0.1667, 0.0727], ["Ga", 0.0, 0.5, 0.1167], ["Ga", 0.1667, 0.8333, 0.1167], ["Ga", 0.0, 0.0, 0.1167], ["Ga", 0.1667, 0.3333, 0.1167], ["Ga", 0.3333, 0.6667, 0.1167], ["Ga", 0.3333, 0.1667, 0.1167], ["Ga", 0.5, 0.5, 0.1167], ["Ga", 0.6667, 0.8333, 0.1167], ["Ga", 0.5, 0.0, 0.1167], ["Ga", 0.6667, 0.3333, 0.1167], ["Ga", 0.8333, 0.6667, 0.1167], ["Ga", 0.8333, 0.1667, 0.1167], ["N", 0.1667, 0.6667, 0.1311], ["N", 0.3333, 1.0, 0.1311], ["N", 0.1667, 0.1667, 0.1311], ["N", 0.3333, 0.5, 0.1311], ["N", 0.5, 0.8333, 0.1311], ["N", 0.5, 0.3333, 0.1311], ["N", 0.6667, 0.6667, 0.1311], ["N", 0.8333, 1.0, 0.1311], ["N", 0.6667, 0.1667, 0.1311], ["N", 0.8333, 0.5, 0.1311], ["N", 0.0, 0.8333, 0.1311], ["N", 1.0, 0.3333, 0.1311], ["Ga", 0.1667, 0.6667, 0.1751], ["Ga", 0.3333, 1.0, 0.1751], ["Ga", 0.1667, 0.1667, 0.1751], ["Ga", 0.3333, 0.5, 0.1751], ["Ga", 0.5, 0.8333, 0.1751], ["Ga", 0.5, 0.3333, 0.1751], ["Ga", 0.6667, 0.6667, 0.1751], ["Ga", 0.8333, 1.0, 0.1751], ["Ga", 0.6667, 0.1667, 0.1751], ["Ga", 0.8333, 0.5, 0.1751], ["Ga", 0.0, 0.8333, 0.1751], ["Ga", 1.0, 0.3333, 0.1751], ["N", 0.0, 0.5, 0.1895], ["N", 0.1667, 0.8333, 0.1895], ["N", 0.0, 0.0, 0.1895], ["N", 0.1667, 0.3333, 0.1895], ["N", 0.3333, 0.6667, 0.1895], ["N", 0.3333, 0.1667, 0.1895], ["N", 0.5, 0.5, 0.1895], ["N", 0.6667, 0.8333, 0.1895], ["N", 0.5, 0.0, 0.1895], ["N", 0.6667, 0.3333, 0.1895], ["N", 0.8333, 0.6667, 0.1895], ["N", 0.8333, 0.1667, 0.1895], ["Ga", 0.0, 0.5, 0.2334], ["Ga", 0.1667, 0.8333, 0.2334], ["Ga", 0.0, 0.0, 0.2334], ["Ga", 0.1667, 0.3333, 0.2334], ["Ga", 0.3333, 0.6667, 0.2334], ["Ga", 0.3333, 0.1667, 0.2334], ["Ga", 0.5, 0.5, 0.2334], ["Ga", 0.6667, 0.8333, 0.2334], ["Ga", 0.5, 0.0, 0.2334], ["Ga", 0.6667, 0.3333, 0.2334], ["Ga", 0.8333, 0.6667, 0.2334], ["Ga", 0.8333, 0.1667, 0.2334], ["N", 0.1667, 0.6667, 0.2478], ["N", 0.3333, 1.0, 0.2478], ["N", 0.1667, 0.1667, 0.2478], ["N", 0.3333, 0.5, 0.2478], ["N", 0.5, 0.8333, 0.2478], ["N", 0.5, 0.3333, 0.2478], ["N", 0.6667, 0.6667, 0.2478], ["N", 0.8333, 1.0, 0.2478], ["N", 0.6667, 0.1667, 0.2478], ["N", 0.8333, 0.5, 0.2478], ["N", 0.0, 0.8333, 0.2478], ["N", 1.0, 0.3333, 0.2478], ["H", 0.3333, 1.0, 0.2708], ["H", 0.1667, 0.1667, 0.2708], ["H", 0.3333, 0.5, 0.2708], ["H", 0.5, 0.8333, 0.2708], ["H", 0.6667, 0.6667, 0.2708], ["H", 0.6667, 0.1667, 0.2708], ["H", 0.8333, 0.5, 0.2708], ["H", 0.0, 0.8333, 0.2708], ["H", 1.0, 0.3333, 0.2708], ["O", 0.6646, 0.4645, 0.7205], ["O", 0.6173, 0.1925, 0.8683], ["Hf", 0.1395, 0.6468, 0.6977], ["O", 0.8058, 0.1075, 0.852], ["Ti", 0.7831, 0.7107, 0.8729], ["O", 0.1215, 0.2682, 0.7239], ["O", 0.0294, 0.5713, 0.8591], ["Hf", 0.345, 0.8688, 0.8174], ["O", 0.0179, 0.4797, 0.6697], ["O", 0.0725, 0.9001, 0.7597], ["Ti", 0.4901, 0.1968, 0.9388], ["O", 0.342, 0.181, 0.6687], ["O", 0.921, 0.1201, 0.9087], ["O", 0.8354, 0.1754, 0.6703], ["Hf", 0.7074, 0.9326, 0.8243], ["O", 0.1876, 0.104, 0.8048], ["O", 0.3753, 0.9843, 0.7788], ["O", 0.6131, 0.9456, 0.7245], ["O", 0.9401, 0.3852, 0.8153], ["Hf", 0.8651, 0.3097, 0.8587], ["Hf", 0.3719, 0.2964, 0.8042], ["O", 0.4809, 0.0246, 0.9591], ["O", 0.3058, 0.726, 0.784], ["O", 0.5513, 0.7255, 0.8093], ["Hf", 0.8404, 0.5446, 0.7483], ["O", 0.7641, 0.4293, 0.8453], ["Hf", 0.9335, 0.5843, 0.8214], ["O", 0.6553, 0.3236, 0.9619], ["O", 0.529, 0.9487, 0.8385], ["Hf", 0.789, 0.0241, 0.7518], ["O", 0.1654, 0.8443, 0.9596], ["O", 0.9784, 0.9449, 0.9579], ["O", 0.3058, 0.977, 0.8504], ["O", 0.414, 0.2833, 0.8511], ["Hf", 0.9988, 0.3173, 0.6973], ["O", 0.9572, 0.4621, 0.9568], ["Hf", 0.6517, 0.6737, 0.7734], ["O", 0.9073, 0.7374, 0.8423], ["O", 0.3107, 0.7105, 0.6678], ["Hf", 0.1031, 0.0979, 0.7595], ["O", 0.5721, 0.4792, 0.6674], ["O", 0.007, 0.4637, 0.7273], ["O", 0.399, 0.8391, 0.893], ["Hf", 0.3401, 0.5885, 0.8075], ["O", 0.398, 0.0591, 0.9097], ["Hf", 0.0859, 0.9517, 0.835], ["O", 0.7702, 0.5918, 0.7866], ["Ti", 0.197, 0.1889, 0.6905], ["O", 0.6796, 0.0629, 0.7862], ["Ti", 0.4638, 0.0189, 0.8727], ["O", 0.2955, 0.8036, 0.7247], ["Hf", 0.3192, 0.4484, 0.7408], ["O", 0.0538, 0.3222, 0.8702], ["O", 0.2776, 0.5672, 0.7125], ["O", 0.7664, 0.8773, 0.7819], ["Ti", 0.5913, 0.3645, 0.8669], ["O", 0.8562, 0.6466, 0.9598], ["O", 0.7239, 0.8446, 0.8649], ["Hf", 0.7963, 0.4663, 0.9319], ["O", 0.8367, 0.169, 0.9608], ["O", 0.4529, 0.5005, 0.7806], ["Hf", 0.3252, 0.5129, 0.936], ["O", 0.8585, 0.3555, 0.9047], ["O", 0.0432, 0.019, 0.6719], ["O", 0.923, 0.9786, 0.8298], ["O", 0.3323, 0.4011, 0.903], ["O", 0.5202, 0.9636, 0.6718], ["Hf", 0.9667, 0.2933, 0.9323], ["Hf", 0.9988, 0.8689, 0.7079], ["O", 0.5313, 0.2711, 0.7964], ["O", 0.2871, 0.4038, 0.8283], ["O", 0.928, 0.8802, 0.8953], ["O", 0.1288, 0.803, 0.8116], ["O", 0.3566, 0.1984, 0.9593], ["O", 0.293, 0.6806, 0.8417], ["O", 0.5948, 0.7546, 0.6735], ["Hf", 0.3267, 0.8606, 0.9334], ["O", 0.2948, 0.2632, 0.7617], ["Hf", 0.2228, 0.3061, 0.8679], ["O", 0.9238, 0.9888, 0.7284], ["Hf", 0.6615, 0.637, 0.698], ["O", 0.8404, 0.6289, 0.9046], ["O", 0.8415, 0.7297, 0.6744], ["Hf", 0.9767, 0.3654, 0.7721], ["O", 0.1912, 0.4571, 0.7743], ["O", 0.1166, 0.7979, 0.6738], ["O", 0.5428, 0.1698, 0.7252], ["O", 0.0201, 0.7, 0.7252], ["Hf", 0.6604, 0.1184, 0.6966], ["Hf", 0.5752, 0.1579, 0.7709], ["O", 0.7976, 0.7169, 0.7341], ["O", 0.3706, 0.3581, 0.7073], ["Hf", 0.4501, 0.7718, 0.703], ["Ti", 0.1933, 0.6689, 0.8798], ["O", 0.1439, 0.7784, 0.9058], ["O", 0.1177, 0.0961, 0.8686], ["O", 0.5956, 0.3513, 0.9098], ["O", 0.8315, 0.1985, 0.7262], ["O", 0.4852, 0.5351, 0.9594], ["O", 0.6415, 0.2675, 0.6703], ["O", 0.3437, 0.7025, 0.9568], ["O", 0.6241, 0.5481, 0.866], ["O", 0.183, 0.0614, 0.7185], ["Hf", 0.178, 0.7955, 0.7621], ["Hf", 0.5135, 0.3037, 0.697], ["O", 0.0115, 0.5906, 0.7773], ["O", 0.5299, 0.6519, 0.7317], ["O", 0.201, 0.5566, 0.9068], ["O", 0.1564, 0.3625, 0.9574], ["Ti", 0.9095, 0.0266, 0.8757], ["Hf", 0.9914, 0.8085, 0.9314], ["O", 0.1372, 0.3008, 0.6681], ["O", 0.7749, 0.3475, 0.7639], ["O", 0.9684, 0.1727, 0.7744]]}, "structure_after_r2scan": {"lattice_angstrom": [[9.567, 5.524, 0.0], [-9.567, 5.524, 0.0], [0.0, 0.0, 44.501]], "sites_fractional": [["Ga", 0.0007, 0.4957, 0.629], ["Ga", 0.1622, 0.8274, 0.6332], ["Ga", 0.0034, 0.9993, 0.6315], ["Ga", 0.1653, 0.3299, 0.6275], ["Ga", 0.33, 0.6671, 0.6295], ["Ga", 0.3339, 0.1625, 0.6277], ["Ga", 0.5072, 0.4945, 0.6297], ["Ga", 0.6568, 0.8217, 0.6326], ["Ga", 0.4995, 0.9907, 0.631], ["Ga", 0.6654, 0.3256, 0.63], ["Ga", 0.8369, 0.6742, 0.6329], ["Ga", 0.8336, 0.1636, 0.6289], ["N", 0.1626, 0.6641, 0.615], ["N", 0.3322, 0.9921, 0.6175], ["N", 0.1672, 0.1636, 0.6146], ["N", 0.3377, 0.4996, 0.6176], ["N", 0.4999, 0.8281, 0.6151], ["N", 0.5016, 0.3276, 0.6144], ["N", 0.6692, 0.6655, 0.6161], ["N", 0.8298, 0.9916, 0.6185], ["N", 0.6649, 0.1595, 0.6153], ["N", 0.8319, 0.5005, 0.6186], ["N", 0.0014, 0.8335, 0.6163], ["N", 0.9984, 0.3295, 0.6141], ["Ga", 0.1661, 0.6672, 0.572], ["Ga", 0.3329, 0.9976, 0.5729], ["Ga", 0.1662, 0.1656, 0.5715], ["Ga", 0.3347, 0.5008, 0.5726], ["Ga", 0.5008, 0.8331, 0.572], ["Ga", 0.5004, 0.3328, 0.5714], ["Ga", 0.6679, 0.6675, 0.5725], ["Ga", 0.8326, 0.9978, 0.5733], ["Ga", 0.666, 0.1654, 0.572], ["Ga", 0.833, 0.501, 0.5732], ["Ga", 0.0004, 0.8332, 0.5728], ["Ga", 0.9995, 0.333, 0.5711], ["N", 0.0, 0.5, 0.5577], ["N", 0.1667, 0.8333, 0.5577], ["N", 0.0, 0.0, 0.5577], ["N", 0.1667, 0.3333, 0.5577], ["N", 0.3333, 0.6667, 0.5577], ["N", 0.3333, 0.1667, 0.5577], ["N", 0.5, 0.5, 0.5577], ["N", 0.6667, 0.8333, 0.5577], ["N", 0.5, 0.0, 0.5577], ["N", 0.6667, 0.3333, 0.5577], ["N", 0.8333, 0.6667, 0.5577], ["N", 0.8333, 0.1667, 0.5577], ["Ga", 0.0, 0.5, 0.5138], ["Ga", 0.1667, 0.8333, 0.5138], ["Ga", 0.0, 0.0, 0.5138], ["Ga", 0.1667, 0.3333, 0.5138], ["Ga", 0.3333, 0.6667, 0.5138], ["Ga", 0.3333, 0.1667, 0.5138], ["Ga", 0.5, 0.5, 0.5138], ["Ga", 0.6667, 0.8333, 0.5138], ["Ga", 0.5, 0.0, 0.5138], ["Ga", 0.6667, 0.3333, 0.5138], ["Ga", 0.8333, 0.6667, 0.5138], ["Ga", 0.8333, 0.1667, 0.5138], ["N", 0.1667, 0.6667, 0.4994], ["N", 0.3333, 1.0, 0.4994], ["N", 0.1667, 0.1667, 0.4994], ["N", 0.3333, 0.5, 0.4994], ["N", 0.5, 0.8333, 0.4994], ["N", 0.5, 0.3333, 0.4994], ["N", 0.6667, 0.6667, 0.4994], ["N", 0.8333, 1.0, 0.4994], ["N", 0.6667, 0.1667, 0.4994], ["N", 0.8333, 0.5, 0.4994], ["N", 0.0, 0.8333, 0.4994], ["N", 1.0, 0.3333, 0.4994], ["Ga", 0.1667, 0.6667, 0.4554], ["Ga", 0.3333, 1.0, 0.4554], ["Ga", 0.1667, 0.1667, 0.4554], ["Ga", 0.3333, 0.5, 0.4554], ["Ga", 0.5, 0.8333, 0.4554], ["Ga", 0.5, 0.3333, 0.4554], ["Ga", 0.6667, 0.6667, 0.4554], ["Ga", 0.8333, 1.0, 0.4554], ["Ga", 0.6667, 0.1667, 0.4554], ["Ga", 0.8333, 0.5, 0.4554], ["Ga", 0.0, 0.8333, 0.4554], ["Ga", 1.0, 0.3333, 0.4554], ["N", 0.0, 0.5, 0.441], ["N", 0.1667, 0.8333, 0.441], ["N", 0.0, 0.0, 0.441], ["N", 0.1667, 0.3333, 0.441], ["N", 0.3333, 0.6667, 0.441], ["N", 0.3333, 0.1667, 0.441], ["N", 0.5, 0.5, 0.441], ["N", 0.6667, 0.8333, 0.441], ["N", 0.5, 0.0, 0.441], ["N", 0.6667, 0.3333, 0.441], ["N", 0.8333, 0.6667, 0.441], ["N", 0.8333, 0.1667, 0.441], ["Ga", 0.0, 0.5, 0.397], ["Ga", 0.1667, 0.8333, 0.397], ["Ga", 0.0, 0.0, 0.397], ["Ga", 0.1667, 0.3333, 0.397], ["Ga", 0.3333, 0.6667, 0.397], ["Ga", 0.3333, 0.1667, 0.397], ["Ga", 0.5, 0.5, 0.397], ["Ga", 0.6667, 0.8333, 0.397], ["Ga", 0.5, 0.0, 0.397], ["Ga", 0.6667, 0.3333, 0.397], ["Ga", 0.8333, 0.6667, 0.397], ["Ga", 0.8333, 0.1667, 0.397], ["N", 0.1667, 0.6667, 0.3827], ["N", 0.3333, 1.0, 0.3827], ["N", 0.1667, 0.1667, 0.3827], ["N", 0.3333, 0.5, 0.3827], ["N", 0.5, 0.8333, 0.3827], ["N", 0.5, 0.3333, 0.3827], ["N", 0.6667, 0.6667, 0.3827], ["N", 0.8333, 1.0, 0.3827], ["N", 0.6667, 0.1667, 0.3827], ["N", 0.8333, 0.5, 0.3827], ["N", 0.0, 0.8333, 0.3827], ["N", 1.0, 0.3333, 0.3827], ["H", 0.3333, 1.0, 0.3597], ["H", 0.1667, 0.1667, 0.3597], ["H", 0.3333, 0.5, 0.3597], ["H", 0.5, 0.8333, 0.3597], ["H", 0.6667, 0.6667, 0.3597], ["H", 0.6667, 0.1667, 0.3597], ["H", 0.8333, 0.5, 0.3597], ["H", 0.0, 0.8333, 0.3597], ["H", 1.0, 0.3333, 0.3597], ["Ga", 0.996, 0.4996, 0.9979], ["Ga", 0.1661, 0.8387, 0.0009], ["Ga", 0.9991, 0.9969, 0.997], ["Ga", 0.1655, 0.339, 0.9998], ["Ga", 0.3342, 0.6747, 0.9988], ["Ga", 0.334, 0.1728, 0.0002], ["Ga", 0.5, 0.5058, 0.999], ["Ga", 0.6688, 0.8364, 0.0064], ["Ga", 0.5016, 0.01, 0.0003], ["Ga", 0.667, 0.3363, 0.0031], ["Ga", 0.8395, 0.669, 0.0003], ["Ga", 0.834, 0.1716, 0.0005], ["N", 0.1648, 0.6682, 0.0132], ["N", 0.3336, 0.0057, 0.0151], ["N", 0.1637, 0.1692, 0.0125], ["N", 0.3326, 0.5065, 0.0141], ["N", 0.5019, 0.84, 0.0139], ["N", 0.5, 0.3405, 0.015], ["N", 0.6707, 0.6698, 0.0141], ["N", 0.8361, 0.0035, 0.014], ["N", 0.6678, 0.1691, 0.0156], ["N", 0.8345, 0.5018, 0.0155], ["N", 0.0004, 0.8357, 0.0156], ["N", 0.0011, 0.338, 0.0148], ["Ga", 0.1655, 0.666, 0.0574], ["Ga", 0.333, 0.0008, 0.0584], ["Ga", 0.1659, 0.1668, 0.0573], ["Ga", 0.3328, 0.5006, 0.0578], ["Ga", 0.4986, 0.834, 0.0587], ["Ga", 0.4996, 0.3342, 0.0584], ["Ga", 0.6674, 0.6652, 0.0586], ["Ga", 0.836, 0.0021, 0.0585], ["Ga", 0.6669, 0.1667, 0.0588], ["Ga", 0.8345, 0.5005, 0.0586], ["Ga", 0.0002, 0.8338, 0.0584], ["Ga", 0.0007, 0.3349, 0.0581], ["N", 0.0, 0.5, 0.0727], ["N", 0.1667, 0.8333, 0.0727], ["N", 0.0, 0.0, 0.0727], ["N", 0.1667, 0.3333, 0.0727], ["N", 0.3333, 0.6667, 0.0727], ["N", 0.3333, 0.1667, 0.0727], ["N", 0.5, 0.5, 0.0727], ["N", 0.6667, 0.8333, 0.0727], ["N", 0.5, 0.0, 0.0727], ["N", 0.6667, 0.3333, 0.0727], ["N", 0.8333, 0.6667, 0.0727], ["N", 0.8333, 0.1667, 0.0727], ["Ga", 0.0, 0.5, 0.1167], ["Ga", 0.1667, 0.8333, 0.1167], ["Ga", 0.0, 0.0, 0.1167], ["Ga", 0.1667, 0.3333, 0.1167], ["Ga", 0.3333, 0.6667, 0.1167], ["Ga", 0.3333, 0.1667, 0.1167], ["Ga", 0.5, 0.5, 0.1167], ["Ga", 0.6667, 0.8333, 0.1167], ["Ga", 0.5, 0.0, 0.1167], ["Ga", 0.6667, 0.3333, 0.1167], ["Ga", 0.8333, 0.6667, 0.1167], ["Ga", 0.8333, 0.1667, 0.1167], ["N", 0.1667, 0.6667, 0.1311], ["N", 0.3333, 1.0, 0.1311], ["N", 0.1667, 0.1667, 0.1311], ["N", 0.3333, 0.5, 0.1311], ["N", 0.5, 0.8333, 0.1311], ["N", 0.5, 0.3333, 0.1311], ["N", 0.6667, 0.6667, 0.1311], ["N", 0.8333, 1.0, 0.1311], ["N", 0.6667, 0.1667, 0.1311], ["N", 0.8333, 0.5, 0.1311], ["N", 0.0, 0.8333, 0.1311], ["N", 1.0, 0.3333, 0.1311], ["Ga", 0.1667, 0.6667, 0.1751], ["Ga", 0.3333, 1.0, 0.1751], ["Ga", 0.1667, 0.1667, 0.1751], ["Ga", 0.3333, 0.5, 0.1751], ["Ga", 0.5, 0.8333, 0.1751], ["Ga", 0.5, 0.3333, 0.1751], ["Ga", 0.6667, 0.6667, 0.1751], ["Ga", 0.8333, 1.0, 0.1751], ["Ga", 0.6667, 0.1667, 0.1751], ["Ga", 0.8333, 0.5, 0.1751], ["Ga", 0.0, 0.8333, 0.1751], ["Ga", 1.0, 0.3333, 0.1751], ["N", 0.0, 0.5, 0.1895], ["N", 0.1667, 0.8333, 0.1895], ["N", 0.0, 0.0, 0.1895], ["N", 0.1667, 0.3333, 0.1895], ["N", 0.3333, 0.6667, 0.1895], ["N", 0.3333, 0.1667, 0.1895], ["N", 0.5, 0.5, 0.1895], ["N", 0.6667, 0.8333, 0.1895], ["N", 0.5, 0.0, 0.1895], ["N", 0.6667, 0.3333, 0.1895], ["N", 0.8333, 0.6667, 0.1895], ["N", 0.8333, 0.1667, 0.1895], ["Ga", 0.0, 0.5, 0.2334], ["Ga", 0.1667, 0.8333, 0.2334], ["Ga", 0.0, 0.0, 0.2334], ["Ga", 0.1667, 0.3333, 0.2334], ["Ga", 0.3333, 0.6667, 0.2334], ["Ga", 0.3333, 0.1667, 0.2334], ["Ga", 0.5, 0.5, 0.2334], ["Ga", 0.6667, 0.8333, 0.2334], ["Ga", 0.5, 0.0, 0.2334], ["Ga", 0.6667, 0.3333, 0.2334], ["Ga", 0.8333, 0.6667, 0.2334], ["Ga", 0.8333, 0.1667, 0.2334], ["N", 0.1667, 0.6667, 0.2478], ["N", 0.3333, 1.0, 0.2478], ["N", 0.1667, 0.1667, 0.2478], ["N", 0.3333, 0.5, 0.2478], ["N", 0.5, 0.8333, 0.2478], ["N", 0.5, 0.3333, 0.2478], ["N", 0.6667, 0.6667, 0.2478], ["N", 0.8333, 1.0, 0.2478], ["N", 0.6667, 0.1667, 0.2478], ["N", 0.8333, 0.5, 0.2478], ["N", 0.0, 0.8333, 0.2478], ["N", 1.0, 0.3333, 0.2478], ["H", 0.3333, 1.0, 0.2708], ["H", 0.1667, 0.1667, 0.2708], ["H", 0.3333, 0.5, 0.2708], ["H", 0.5, 0.8333, 0.2708], ["H", 0.6667, 0.6667, 0.2708], ["H", 0.6667, 0.1667, 0.2708], ["H", 0.8333, 0.5, 0.2708], ["H", 0.0, 0.8333, 0.2708], ["H", 1.0, 0.3333, 0.2708], ["O", 0.6697, 0.4707, 0.7206], ["O", 0.624, 0.1993, 0.8687], ["Hf", 0.1436, 0.6521, 0.6979], ["O", 0.8125, 0.1149, 0.8522], ["Ti", 0.7898, 0.719, 0.8732], ["O", 0.1265, 0.2728, 0.7239], ["O", 0.0359, 0.5793, 0.8595], ["Hf", 0.3515, 0.8759, 0.8179], ["O", 0.0226, 0.4841, 0.6699], ["O", 0.0788, 0.9069, 0.7607], ["Ti", 0.4962, 0.2032, 0.9388], ["O", 0.3461, 0.187, 0.6688], ["O", 0.932, 0.1308, 0.9087], ["O", 0.8385, 0.1809, 0.6703], ["Hf", 0.7141, 0.9399, 0.8244], ["O", 0.1949, 0.1116, 0.8052], ["O", 0.3836, 0.9916, 0.7795], ["O", 0.6182, 0.9511, 0.7247], ["O", 0.9492, 0.3952, 0.8156], ["Hf", 0.8739, 0.3173, 0.8586], ["Hf", 0.3781, 0.3043, 0.8041], ["O", 0.4868, 0.0309, 0.9595], ["O", 0.3112, 0.7323, 0.7847], ["O", 0.5586, 0.7319, 0.8097], ["Hf", 0.8462, 0.5516, 0.7485], ["O", 0.7712, 0.4362, 0.8452], ["Hf", 0.9407, 0.5931, 0.8216], ["O", 0.6616, 0.3281, 0.9619], ["O", 0.5356, 0.9542, 0.8391], ["Hf", 0.7944, 0.0312, 0.752], ["O", 0.1709, 0.8504, 0.9598], ["O", 0.9814, 0.9481, 0.9581], ["O", 0.3143, 0.9842, 0.8512], ["O", 0.421, 0.2917, 0.8512], ["Hf", 0.0027, 0.3221, 0.6976], ["O", 0.9639, 0.4699, 0.9569], ["Hf", 0.6578, 0.6811, 0.7735], ["O", 0.9135, 0.7449, 0.8428], ["O", 0.3152, 0.7157, 0.668], ["Hf", 0.1082, 0.1039, 0.76], ["O", 0.5753, 0.4834, 0.6676], ["O", 0.0131, 0.4698, 0.7275], ["O", 0.4046, 0.8428, 0.8937], ["Hf", 0.347, 0.5955, 0.8079], ["O", 0.4055, 0.0647, 0.91], ["Hf", 0.0936, 0.9594, 0.8353], ["O", 0.7767, 0.5997, 0.7867], ["Ti", 0.201, 0.1944, 0.6908], ["O", 0.6871, 0.0715, 0.7868], ["Ti", 0.473, 0.0247, 0.8729], ["O", 0.3007, 0.8083, 0.7249], ["Hf", 0.3249, 0.4547, 0.7409], ["O", 0.0626, 0.3297, 0.8699], ["O", 0.2824, 0.5715, 0.7123], ["O", 0.7726, 0.8846, 0.782], ["Ti", 0.5986, 0.3716, 0.8668], ["O", 0.8606, 0.6513, 0.9599], ["O", 0.7311, 0.8527, 0.8651], ["Hf", 0.8022, 0.4718, 0.9316], ["O", 0.848, 0.1802, 0.9605], ["O", 0.4595, 0.5069, 0.7807], ["Hf", 0.3334, 0.5222, 0.9357], ["O", 0.8662, 0.3629, 0.9046], ["O", 0.0465, 0.0223, 0.6721], ["O", 0.9311, 0.9872, 0.8303], ["O", 0.3388, 0.409, 0.9031], ["O", 0.5255, 0.9686, 0.6717], ["Hf", 0.9782, 0.3047, 0.9318], ["Hf", 0.0019, 0.8741, 0.7081], ["O", 0.5374, 0.2782, 0.7969], ["O", 0.2942, 0.4113, 0.8285], ["O", 0.9337, 0.8873, 0.8957], ["O", 0.1361, 0.8098, 0.8125], ["O", 0.3614, 0.2037, 0.9593], ["O", 0.3001, 0.6866, 0.8423], ["O", 0.5988, 0.7588, 0.6734], ["Hf", 0.3326, 0.868, 0.9335], ["O", 0.2994, 0.2694, 0.7618], ["Hf", 0.2315, 0.3122, 0.868], ["O", 0.9284, 0.9941, 0.7289], ["Hf", 0.6658, 0.6418, 0.698], ["O", 0.8488, 0.6359, 0.9048], ["O", 0.8447, 0.7338, 0.6742], ["Hf", 0.9844, 0.3736, 0.7726], ["O", 0.1982, 0.4642, 0.7744], ["O", 0.1197, 0.8006, 0.6737], ["O", 0.5486, 0.1768, 0.7257], ["O", 0.0265, 0.7075, 0.7255], ["Hf", 0.6642, 0.1231, 0.6968], ["Hf", 0.5834, 0.1669, 0.7713], ["O", 0.8027, 0.7229, 0.734], ["O", 0.3749, 0.3621, 0.7076], ["Hf", 0.455, 0.7766, 0.7032], ["Ti", 0.1991, 0.674, 0.8801], ["O", 0.151, 0.7863, 0.9058], ["O", 0.1256, 0.1021, 0.8692], ["O", 0.6022, 0.3576, 0.91], ["O", 0.8356, 0.2044, 0.7262], ["O", 0.4909, 0.5437, 0.9599], ["O", 0.6446, 0.272, 0.6705], ["O", 0.3494, 0.7099, 0.9571], ["O", 0.6313, 0.5548, 0.8668], ["O", 0.1866, 0.0657, 0.7187], ["Hf", 0.1853, 0.8031, 0.7624], ["Hf", 0.5179, 0.3081, 0.6976], ["O", 0.0176, 0.5988, 0.7775], ["O", 0.5351, 0.6579, 0.7318], ["O", 0.2008, 0.5593, 0.9078], ["O", 0.1658, 0.3722, 0.9577], ["Ti", 0.9183, 0.0356, 0.8757], ["Hf", 0.9968, 0.8139, 0.9313], ["O", 0.1394, 0.3034, 0.6681], ["O", 0.7818, 0.3552, 0.7644], ["O", 0.9741, 0.18, 0.7743]]}, "definitions": "The barrier for holes is the channel's valence edge less the insulator's, and that for electrons is the insulator's conduction edge less the channel's. By our own rule, the glass's valence edge passes over one filled level for every 20 anions, which in oxides usually puts it 0.2 to 0.7 eV under the highest, and with nitrogen can put it further. Its conduction edge passes over up to as many empty levels that are spread over fewer than ten atoms.", "run_times": ["r²SCAN and HSE06 on the channel's crystal (4 atoms): 11 s on 16 vCPUs (Intel Xeon).", "melt, quench and vibrations of the glass with PET-MAD, 6 runs (105 atoms): 1,038 to 2,885 s each on 4 vCPUs (AMD EPYC, Intel Xeon).", "r²SCAN relaxation of the glass in the DFT code, 6 runs (105 atoms): 262 to 854 s each on 16 vCPUs (AMD EPYC, Intel Xeon).", "levels of the glass in the DFT code, once with HSE06 and twice with dielectric-dependent PBE0, 6 runs (105 atoms): 416 to 771 s each on 16 vCPUs (AMD EPYC, Intel Xeon).", "melt and quench of the insulator on the channel with PET-MAD, 10 runs (282 atoms): 707 to 2,225 s each on 16 vCPUs (AMD EPYC, Intel Xeon).", "r²SCAN relaxation of the stack in the DFT code, 10 runs (372 atoms): 356 to 1,303 s each on 16 vCPUs (AMD EPYC, Intel Xeon)."]}